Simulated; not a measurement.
{"formula": "PdCr2O6", "space_group": "Pnnm", "property": "relaxed structure and formation energy", "method": {"name": "r²SCAN+U (U = 1 eV on Cr)", "program": "dft", "known_error": "On oxides and halides with a U in our tests, it missed measured formation enthalpies by 0.03 eV per atom and volumes by 1% on average. Its competing phases and elements may have used any of our builds. Put on one zero, their energies agreed within 0.13 meV per atom in nine of ten, but about one magnetic run in fifty ended in another state."}, "notes": ["A learned potential took the relaxation's first steps, and DFT finished it. No distortion of lower symmetry was looked for, except any that an order of spins or orbitals brings, so the crystal may be unstable against one.", "The hull is built from a list of measured and predicted phases of these elements, in the same method. Most of those were relaxed by a learned potential and then loosely by DFT, which in a few left the potential's cell as it was.", "The energies of the metals with a U, and of O₂, F₂ and Cl₂, each have a shift that is fitted to measured formation enthalpies.", "A label such as O1 counts that element's sites, in the structure's order.", "The formation energy is relative to fcc Pd (ferromagnetic in r²SCAN, unlike the real metal; the moments lower that metal by about 10 meV per Pd atom), Cr's fitted energy and O₂'s fitted energy.", "Our list of phases has no other structure of this formula, so none was compared.", "r²SCAN+U can choose the wrong magnetic order, or give one to a crystal that really has none."], "caution": "Some of these results are doubtful; see the notes after them.", "values": {"formation_energy_eV_per_atom": -1.513, "energy_above_hull_meV_per_atom": 54, "band_gap_eV": 0.75, "gap_is_direct": false, "least_direct_gap_eV": 0.79, "density_g_per_cm3": 5.5, "volume_Å3_per_atom": 10.29, "magnetic_order": "antiferromagnetic", "kind_of_order_is_decided_in_this_method": true, "net_moment_μB_per_formula_unit": 0.0, "dimensions_of_bonding": 3, "is_polar": false, "nearest_neighbours_Å": {"Cr–O": 1.84, "Pd–O": 1.97}, "neighbours": {"Pd": "6 O (2 at 1.97 and 4 at 1.99 Å) [PdO₆ octahedron, angles 81 to 99°]", "Cr": "6 O (2 at 1.84, 2 at 1.94 and 2 at 1.98 Å) [CrO₆ octahedron, angles 76 to 106°]", "O1": "2 Cr at 1.94 Å and 1 Pd at 1.97 Å", "O2": "2 Cr at 1.84 and 1.98 Å and 1 Pd at 1.99 Å"}, "shortest_distances_of_other_pairs_Å": {"Pd–Cr": 2.97, "Cr–Cr": 3.05}, "lowest_mixture_of_other_formulas": [{"formula": "CrO2", "space_group": "P4_2/mnm", "share_of_atoms": 0.667, "formation_energy_eV_per_atom": -2.077, "structure_is_from": "the Materials Project"}, {"formula": "PdO2", "space_group": "Pnnm", "share_of_atoms": 0.333, "formation_energy_eV_per_atom": -0.547, "structure_is_by_analogy": true}], "energy_above_that_mixture_meV_per_atom": 54}, "structure": {"cell": {"a": 4.496, "b": 5.086, "c": 8.097}, "sites": [["Pd", "2a", 0, 0, 0], ["Cr", "4f", 0, 0.5, 0.1884], ["O", "4g", 0.1988, 0.3447, 0], ["O", "8h", 0.2382, 0.8257, 0.1751]], "relaxed_in": "r²SCAN+U (U = 1 eV on Cr)", "before_relaxation": {"source": "a calculated one from the Alexandria database", "space_group": "Pnnm", "cell": {"a": 4.594, "b": 5.183, "c": 8.241}, "sites": [["Pd", "2a", 0, 0, 0], ["Cr", "4f", 0, 0.5, 0.1879], ["O", "4g", 0.1984, 0.3433, 0], ["O", "8h", 0.2364, 0.826, 0.1736]]}}, "notes_on_the_results": {"notes": ["Through its 6 O, Pd shares edges with 4 Cr, and corners with 4 Cr. Through its 6 O, Cr shares edges with 2 Pd and 1 Cr, and corners with 2 Pd and 4 Cr (Cr–O–Cr 136°).", "The relaxed crystal is itself among the listed phases, one from Alexandria.", "Occupations of the d shells' natural orbitals, out of 1 for each spin, with U = 1 eV on Cr: Cr, majority 0.95, 0.94, 0.49, 0.42, 0.35 and minority 0.32, 0.29, 0.20, 0.12 × 2.", "The electrons with a U may settle in several states, and this is the lowest that a search found in this cell.", "The band gap is indirect, from the zone-boundary point k = (0, 0, 0.5) to a point near k = (0.46, 0, 0.5). The least direct gap lies at the zone-boundary point k = (0, 0, 0.5). Here k is in the reciprocal axes of the conventional cell.", "In our tests on oxides of tetravalent or pentavalent Cr, so narrow a gap in r²SCAN with a U was typically a quarter of HSE06's. So it may be several times too narrow, though the only one that we could set against measurement was too wide."]}, "run_times": {"relaxation_and_ground_state": ["The learned potential PET-OMat, first guess at the structure, which DFT may not use (18 atoms): 10 s on 4 vCPUs (AMD EPYC).", "r²SCAN+U single point, 18 runs (18 atoms): from 12 s (108 k-points, light settings) to 31 s (108 k-points, spin-polarised, light settings) on 4 vCPUs (AMD EPYC), summing to 6.3 min.", "r²SCAN+U single point, 22 runs (spin-polarised): from 10 s (18 atoms, 144 k-points, light settings) to 56 s (72 atoms, 32 k-points, light settings) on 16 vCPUs, summing to 7.9 min.", "r²SCAN+U search for the lowest filling of the orbitals, 2 runs (18 atoms, 18 k-points, spin-polarised, light settings): 11 to 17 s each on 4 vCPUs (AMD EPYC).", "r²SCAN+U relaxation, 4 runs (spin-polarised, 6 steps): from 15 s (18 atoms, 108 k-points) to 57 s (36 atoms, 63 k-points) on 16 vCPUs (AMD EPYC), summing to 2.1 min.", "r²SCAN+U single point with band energies, 3 runs (18 atoms, 216 k-points, spin-polarised): from 23 s (bands at 31 k-points) to 49 s (bands at 24 k-points) on 16 vCPUs, summing to 1.9 min.", "Together these used 3.6 vCPU-hours."]}}